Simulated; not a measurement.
{"formula": "Hf2AlSi", "space_group": "P2_1/m", "property": "optical response and colour of a metal", "method": {"name": "r²SCAN", "program": "dft", "known_error": "In our tests on 21 metals, its reflectance near 633 nm missed the measured one by 4 percentage points in the median, but by 19 to 28 in copper, TiN and AuAl₂, and in an earlier test by 38 in VN."}, "notes": ["The spectrum is that of independent particles, without local fields or spin–orbit coupling. The free electrons' damping isn't calculated, but taken as 0.1 eV. The transitions between bands are smeared by 0.1 eV, and their lifetimes, which would smooth peaks and dips, are left out.", "A reflectance is a flat surface's at normal incidence, and the colour is that of its mirror reflection in daylight. They and ε are means over polarisations. The film is free-standing and has that mean ε, and the sunlight is AM1.5G. The sphere is far smaller than the wavelength, and a value for a range is a mean over photon energy.", "The lowest plasmon is taken as the first energy at which ε₁ rises through zero with an ε₂ under 2, or under 5 if that zero is sharp. The strongest peak of energy loss can lie far higher. Over 8 eV ε₁ often grazes zero, so the plasmon can be many eV wide, and another zero could have counted. Its energy hasn't been tested against measurement."], "values": {"unscreened_plasma_energy_of_free_electrons_eV": 3.87, "least_unscreened_plasma_energy_over_polarisations_eV": 3.1, "polarisation_of_plasmon_and_onset": "in the direction in which the crystal conducts best", "lowest_plasmon_eV": 17.62, "interband_onset_eV": null, "reflectance_percent": {"450 nm": 46, "550 nm": 48, "633 nm": 49, "650 nm": 49}, "permittivity_at_633_nm": {"ε1": 5.4, "ε2": 19}, "interband_ε2": {"0.5 eV": 27, "0.75 eV": 21, "1 eV": 20, "1.25 eV": 20, "1.5 eV": 20, "2 eV": 19, "3 eV": 14, "5 eV": 11}, "colour_CIELAB": {"L*": 75, "a*": 0, "b*": 2, "C*": 2}, "sunlight_absorbed_by_an_opaque_piece_percent": 49, "daylight_through_a_10_nm_film_percent": 26, "width_of_hyperbolic_range_eV": 0.0, "absorption_of_a_small_sphere_in_water_um2_per_um3": {"400 to 700 nm": 13, "700 to 1350 nm": 5.9}, "mean_interband_ε2_from_800_to_2500_nm": 21}, "structure": {"cell": {"a": 5.372, "b": 3.78, "c": 7.57, "beta": 110.5}, "sites": [["Hf", "2e", 0.2037, 0.25, 0.4207], ["Hf", "2e", 0.7308, 0.25, 0.9318], ["Al", "2e", 0.6243, 0.25, 0.2885], ["Si", "2e", 0.1386, 0.25, 0.7919]], "relaxed_in": "r²SCAN", "starting_structure": "a calculated one from the Alexandria database"}, "ground_state": {"method": "r²SCAN", "program": "dft", "energy_above_hull_meV_per_atom": 52, "magnetic_order": "none"}, "notes_on_the_results": {"notes": ["The free electrons' plasma energy is 3.87 eV (4.9 along b, 3.4 nearly perpendicular to the bc plane and 3.1 at 6° from c). The plasmon is given for light polarised in the direction in which the crystal conducts best. That polarisation's ε₁ first rises through zero at 1.18 eV, but with an ε₂ of 14 that is too damped to count as a plasmon. The lowest zero that is sharp, or has little loss, is the plasmon at 17.62 eV.", "For light polarised in the direction in which the crystal conducts best, the ε₂ of the transitions between bands is already over 1 at 0.3 eV, the lowest energy that is looked at, so no onset is given. A clear window, in which it stays under 1 just above the plasmon, is looked for only where the plasmon lies under 5 eV.", "At 633 nm, depending on the polarisation, the reflectance runs from 44 to 53%, a contrast of 9 points.", "The absorption of a small sphere of it in water has no strong, clear peak between 0.5 and 5 eV, but rises to 42 μm² per μm³ by 5 eV. The sphere's plasmon needs ε₁ near −3.5 and a small ε₂.", "From 5.11 eV to 5.86 eV, ε₁ is negative for one polarisation and positive for another, and that is the widest of several such stretches. But to count as hyperbolic it has to be larger in size than ε₂ in both, and no such range is 0.05 eV wide. Within that stretch it comes nearest at 5.72 eV, where ε is −1.0 + 13i along b and 0.86 + 11i at 25° from a."]}, "run_times": {"this_property": ["r²SCAN single point with independent-particle optics (8 atoms, 420 k-points, 210-point k-mesh for the optics, 123 bands, k·p interpolation between the k-points): 62 s on 4 vCPUs (Intel Xeon)."]}}